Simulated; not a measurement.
{"material": "amorphous Si₆₁Al₃₉ oxynitride with 42% N", "nominal_atomic_percent": {"Al": 15.65, "N": 25.14, "O": 34.72, "Si": 24.48}, "how_its_cells_were_made": "The learned potential PET-MAD-S 1.6 cooled 6 melts of about 100 atoms (starting temperature 3900 to 4200 K) at 85 to 93 K/ps, with its pressure corrected to DFT's, to 45% of their starting temperature, and then to 300 K in a few ps. VASP, in r²SCAN+rVV10 without spin, then relaxed each glass's atoms and volume at 0 K. Springs kept the hot anions from pairing. So fast a quench leaves more disorder than a real glass has, and the composition may really crystallise or unmix.", "cell": "Number 6 of 6. One cell's values scatter about the glass's.", "atoms_in_the_cell": {"Al": 16, "N": 26, "O": 35, "Si": 25}, "structure": {"method": "A learned potential's quench, last relaxed in r²SCAN+rVV10 by our DFT code.", "cubic_cell_side_angstrom": 10.666, "positions_angstrom": {"Al": [[8.71, 3.37, 2.95], [4.77, 4.73, 0.11], [4.85, 9.84, 4.37], [1.68, 0.26, 7.78], [5.14, 0.14, 2.11], [7.2, 5.72, 1.84], [8.77, 8.58, 3.13], [3.96, 2.32, 3.49], [0.95, 3.92, 4.26], [1.37, 8.25, 7.42], [9.91, 0.03, 4.23], [7.41, 4.9, 9.81], [9.54, 8.77, 6.43], [0.14, 3.65, 7.19], [9.56, 2.0, 9.54], [6.16, 6.94, 8.39]], "N": [[1.07, 0.32, 4.36], [7.54, 7.79, 1.55], [0.07, 9.66, 7.68], [1.97, 8.78, 3.08], [0.94, 5.12, 2.85], [5.43, 1.99, 5.25], [4.57, 4.06, 3.82], [8.77, 5.1, 2.41], [10.28, 1.08, 0.29], [8.92, 3.51, 6.7], [6.54, 4.28, 0.78], [1.7, 6.89, 0.93], [8.63, 6.65, 9.97], [3.52, 4.94, 1.47], [3.74, 0.42, 3.42], [1.07, 9.15, 0.38], [0.93, 4.73, 5.97], [2.86, 1.23, 6.57], [1.45, 7.53, 5.7], [8.09, 2.06, 1.73], [10.04, 2.93, 4.05], [0.34, 1.95, 6.37], [7.68, 5.86, 7.79], [8.49, 0.99, 5.17], [9.34, 10.24, 2.53], [5.71, 6.3, 2.7]], "O": [[5.32, 10.26, 0.49], [4.82, 9.86, 8.55], [10.21, 7.52, 2.42], [1.67, 7.37, 8.87], [8.83, 0.84, 8.53], [3.82, 8.63, 5.16], [6.4, 8.25, 9.74], [2.29, 2.69, 4.29], [6.5, 1.85, 10.25], [6.83, 3.62, 8.49], [5.08, 8.99, 2.75], [1.02, 4.43, 0.25], [7.25, 8.22, 4.01], [5.29, 1.99, 1.95], [6.32, 4.52, 6.02], [5.7, 5.79, 9.63], [8.78, 9.37, 10.1], [9.02, 3.74, 10.09], [10.01, 7.07, 7.02], [2.72, 9.38, 7.39], [9.87, 6.25, 4.58], [5.25, 1.66, 7.87], [3.22, 6.46, 3.81], [5.08, 10.31, 6.16], [1.82, 0.55, 9.49], [9.6, 9.03, 4.75], [1.85, 0.59, 1.65], [10.42, 5.29, 8.57], [7.17, 3.02, 3.99], [8.25, 8.98, 7.59], [3.72, 8.27, 10.32], [6.35, 0.18, 3.61], [0.31, 2.96, 8.88], [4.42, 3.4, 9.7], [5.04, 7.65, 7.29]], "Si": [[1.01, 8.16, 1.81], [6.99, 1.35, 4.54], [9.19, 6.4, 8.37], [7.53, 4.32, 7.09], [10.1, 5.9, 3.0], [9.17, 9.93, 8.57], [10.58, 4.26, 9.82], [4.54, 1.22, 6.51], [0.35, 6.25, 5.74], [2.13, 10.52, 3.11], [5.64, 2.59, 9.08], [5.0, 9.22, 10.0], [6.27, 7.88, 2.77], [2.58, 7.82, 4.44], [6.6, 2.56, 1.06], [4.34, 9.09, 7.14], [1.11, 0.19, 0.23], [2.1, 7.93, 10.31], [4.24, 5.5, 2.97], [1.66, 1.53, 5.38], [5.8, 3.63, 4.81], [9.49, 2.34, 5.56], [9.18, 0.81, 1.5], [7.91, 8.06, 10.58], [1.85, 5.29, 1.41]]}}, "density": {"method": "The volume that VASP's r²SCAN+rVV10 gave after the learned potential's quench.", "known_error": "It was 4% from the measured density (root mean square) in 45 oxide glasses and dense films.", "g_per_cm3": 2.82}, "thermal_conductivity": {"method": "Calculated by the harmonic theory of Allen and Feldman, in r²SCAN+rVV10 without spin, by our plane-wave PAW DFT code. That relaxed the cell's atoms again at its volume, to 0.003 eV/Å, and found its force constants by perturbation theory, at 500 eV and Γ. They were interpolated to 4×4×4 wavevectors, with the long-ranged forces of the Born charges. A mode's diffusivity sums its couplings to the others by the heat flux, and we gave that sum's delta function a Gaussian's standard deviation of 1.6 meV, which is four spacings of the lower half of the modes. The modes have Bose–Einstein statistics, and the structure is frozen at every temperature. Anharmonicity, the long free paths of sound waves, any electrons' heat and a film's interfaces are left out.", "known_error": "It usually reads low, and it failed its check on films. For about 55 bulk oxide glasses at room temperature, it gave a median 0.8 of the measured value, and 0.65 to 1.1 for eight in ten. About a quarter of those were measured as diffusivities, which we multiplied by our own heat capacities. For 19 oxide and nitride films the median was 0.8 too, but that range was 0.5 to 1.6, and it predicted the changes between one laboratory's films no better than assuming none. In–Zn and In–Ga–Zn oxides read 0.45 to 0.75, and no oxide of Hf or Zr could be checked. Other temperatures are nearly unchecked, and the cold values can be much lower still, as Si₃N₄'s was at 100 K.", "cautions": ["Some of these results are doubtful; see the notes after them."], "at_300_k_w_per_m_k": 1.19, "along_x_y_and_z_at_300_k_w_per_m_k": [1.14, 1.15, 1.28], "by_temperature_w_per_m_k": {"100 K": 0.473, "150 K": 0.734, "200 K": 0.932, "250 K": 1.08, "300 K": 1.19, "400 K": 1.33, "500 K": 1.42, "600 K": 1.48}, "notes_on_the_results": {"cautions": ["In this cell, halving or doubling the Gaussian changes the value at 100 K by 11%."]}}, "dielectric_response": {"method": "Perturbation theory in r²SCAN+rVV10 by our DFT code, on a shifted 2×2×2 mesh, with the ions' part from the harmonic modes at Γ. One soft mode can dominate that part in a cell.", "known_error": "These weren't themselves checked against measurements. In 356 oxide cells both constants were a median 2% above those of a method in VASP, whose static constant erred by about 25% against measured oxides. That one was 1.6 to 1.8 times too high for five of nine films with much La or Zr, and only 0.4 to 0.6 of the four highest measured constants, those of Nb₂O₅, SrTa₂O₆, LaLuO₃ and a bismuth borate.", "electronic_dielectric_constant": 3.11, "static_dielectric_constant": 7.42, "mean_born_charges_e": {"Al": 2.74, "N": -2.22, "O": -1.88, "Si": 3.19}}, "run_times": ["r²SCAN+rVV10 relaxation, perturbation theory with a field and Allen–Feldman sums in our DFT code (102 atoms): 414 s on 16 vCPUs (AMD EPYC)."]}